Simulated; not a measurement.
{"formula": "Ca3BiN", "space_group": "Pm-3m", "property": "refractive index and optical absorption", "method": {"name": "r²SCAN with spin–orbit coupling, by independent particles, with the shift that would give HSE06's gap without the coupling, and without excitons, local fields or phonons", "program": "dft", "known_error": "In our tests it missed 15 measured gaps of compounds of Tl, Pb or Bi by 0.4 eV on average, mostly too low, and eight refractive indices were 4% too high."}, "notes": ["Each transition is smeared by 0.1 eV, which limits how well an onset is placed.", "The remaining notes are on the crystal's structure and ground state.", "The ground state's two gaps alone don't show whether spin–orbit coupling has inverted the bands.", "Without spin–orbit coupling, the gap in r²SCAN of a compound of Pb, Bi or Po can be far wider than the real one, as it is in PbTe and Bi₂Te₃.", "With spin–orbit coupling a gap in r²SCAN is usually too narrow, unless the bands are inverted, so it needn't be nearer the real one than the gap without."], "caution": "Some of these results are doubtful; see the notes after them.", "structure": {"cell": {"a": 4.885}, "sites": [["Ca", "3c", 0, 0.5, 0.5], ["Bi", "1a", 0, 0, 0], ["N", "1b", 0.5, 0.5, 0.5]], "relaxed_in": "r²SCAN", "starting_structure": "a measured one from the Crystallography Open Database"}, "values": {"refractive_index_at_long_wavelengths": 3.1, "electronic_permittivity": 9.6, "refractive_index_at_589_nm": 3.38, "abbe_number": null, "onset_of_direct_absorption_at_1_per_μm_eV": 0.73, "onset_above_band_gap_eV": 0.02, "onset_of_direct_absorption_at_10_per_μm_eV": 1.87, "direct_absorption_at_589_nm_per_μm": 12, "efficiency_of_an_ideal_solar_cell_0.5_μm_thick_by_direct_absorption_percent": 22.9}, "ground_state": {"method": "r²SCAN", "program": "dft", "energy_above_hull_meV_per_atom": 0, "magnetic_order": "none"}, "notes_on_the_results": {"notes": ["Every transition is moved up by 0.32 eV, which without the coupling would make the least direct gap 1.05 eV, as in HSE06. The coupling narrows r²SCAN's least direct gap by 0.34 eV, to 0.39 eV, which the shift makes 0.71 eV. It narrows r²SCAN's band gap by 0.34 eV, and the same change turns the 1.05 eV in HSE06 into 0.71 eV.", "Up to 8 eV, the mean ε₂, smoothed, has a peak of 17 at 4.6 eV.", "Light of 589 nm lies above the direct gap, so the index there is the real part of a complex one, which we haven't tested and which can change fast with the wavelength. The index rises by 0.0337 from 656 to 486 nm, for an Abbe number of 70.9, which doesn't count, since the crystal absorbs at or near those wavelengths.", "Sunlight (AM1.5G) offers 60.3 mA/cm² above the band gap of 0.71 eV, of which a film 500 nm thick on a mirror, with no reflection at its front, absorbs 57.9. With only the radiative loss of a perfect absorber with that gap, a film's efficiency would be 22.9%.", "Without the coupling, by the same functional and shift, absorption would reach 1 per μm at 1.06 eV, which is 0.01 eV above its band gap of 1.05 eV; at 589 nm the absorption would be 8.7 per μm and the index 3.36; a film's efficiency would be 30.8%."]}, "run_times": {"this_property": ["HSE06 single point (5 atoms, 128 k-points): 10 s on 16 vCPUs (AMD EPYC).", "r²SCAN+SOC single point with band energies (5 atoms, 128 k-points, with a search for the band edges): 11 s on 16 vCPUs (AMD EPYC).", "r²SCAN+SOC ground state and band symmetries (5 atoms, 6×6×6 k-mesh): 8 s on 16 vCPUs (AMD EPYC).", "r²SCAN+SOC single point with independent-particle optics (5 atoms, 500 k-points, 13,500-point k-mesh for the optics, 76 empty bands): 2.2 min on 16 vCPUs (AMD EPYC).", "r²SCAN single point with independent-particle optics (5 atoms, 500 k-points, 13,500-point k-mesh for the optics, 38 empty bands): 25 s on 16 vCPUs (Intel Xeon).", "r²SCAN single point with independent-particle optics (5 atoms, 7×7×7 k-mesh, 38 empty bands): 19 s on 4 vCPUs (AMD EPYC).", "Together these used 51 vCPU-minutes."]}}